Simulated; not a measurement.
{"formula": "C28H22Cl2N4O8Re2", "space_group": "P-1", "property": "Bader charges", "method": {"name": "r²SCAN+rVV10, with Bader's analysis of the density", "program": "our DFT code", "known_error": "In our tests on over 100 crystals, our DFT code's and VASP's mean charges of an element differed by 0.01 e in the median, and by about 0.3 e at most, in perchlorates, where our DFT code's match a calculation with all the electrons."}, "notes": ["Sites are numbered by element in the order of the structure's list, and are given only where an element's atoms differ by 0.05 e or more.", "A Bader charge is not an oxidation state: in a salt it's usually smaller, and in an alloy it also counts how the atoms share the space.", "Our own script averages the atoms' charges, and gives any maximum of the density on a bond between two like atoms of a non-metal or metalloid to those atoms.", "The values leave out spin–orbit coupling.", "The remaining notes are on the crystal's structure and ground state.", "In a crystal of molecules, the gap in r²SCAN+rVV10 was typically 35 to 45% narrower than by G₀W₀ in our tests."], "structure": {"cell": {"a": 7.852, "b": 8.017, "c": 12.156, "alpha": 76.85, "beta": 78.39, "gamma": 89.33}, "sites": [["N", "2i", 0.0392, 0.0069, 0.2395], ["N", "2i", 0.205, 0.1201, 0.5771], ["H", "2i", 0.119, 0.374, 0.1073], ["H", "2i", 0.1584, 0.0975, 0.0638], ["H", "2i", 0.1592, 0.7303, 0.5237], ["H", "2i", 0.304, 0.0404, 0.1589], ["H", "2i", 0.294, 0.333, 0.182], ["H", "2i", 0.301, 0.6302, 0.8724], ["H", "2i", 0.3617, 0.3236, 0.4736], ["H", "2i", 0.3799, 0.8666, 0.3447], ["H", "2i", 0.3848, 0.7872, 0.0067], ["H", "2i", 0.4172, 0.3406, 0.8654], ["H", "2i", 0.4798, 0.1683, 0.3211], ["Re", "2i", 0.1056, 0.2331, 0.7254], ["C", "2i", 0.0193, 0.8934, 0.6931], ["C", "2i", 0.023, 0.2952, 0.8687], ["C", "2i", 0.0632, 0.632, 0.3417], ["C", "2i", 0.1503, 0.956, 0.5894], ["C", "2i", 0.1723, 0.2826, 0.1711], ["C", "2i", 0.1804, 0.1008, 0.149], ["C", "2i", 0.2081, 0.8607, 0.5085], ["C", "2i", 0.2655, 0.4253, 0.6785], ["C", "2i", 0.3203, 0.1926, 0.4816], ["C", "2i", 0.3285, 0.9369, 0.4098], ["C", "2i", 0.3845, 0.1053, 0.3963], ["C", "2i", 0.3885, 0.5728, 0.9279], ["C", "2i", 0.435, 0.6612, 0.0042], ["C", "2i", 0.4534, 0.4115, 0.9237], ["O", "2i", 0.0215, 0.671, 0.0427], ["O", "2i", 0.0478, 0.2639, 0.2821], ["O", "2i", 0.1679, 0.5495, 0.3817], ["O", "2i", 0.3657, 0.5399, 0.6484], ["Cl", "2i", 0.3171, 0.0431, 0.8173]], "relaxed_in": "r²SCAN+rVV10", "starting_structure": "a measured one from the Crystallography Open Database"}, "values": {"mean_charges_e": {"N": -1.3, "H": 0.09, "Re": 1.56, "C": 0.39, "O": -1.19, "Cl": -0.68}, "charges_of_unlike_sites_e": {"H1": 0.1, "H2": 0.09, "H3": 0.12, "H4": 0.06, "H5": 0.09, "H6": 0.05, "H7": 0.13, "H8": 0.12, "H9": 0.06, "H10": 0.07, "H11": 0.11, "C1": 1.36, "C2": 0.89, "C3": 0.84, "C4": 0.52, "C5": 0.37, "C6": 0.32, "C7": 0.01, "C8": 0.85, "C9": 0.54, "C10": -0.02, "C11": -0.01, "C12": -0.05, "C13": -0.05, "C14": -0.06, "O1": -1.21, "O2": -1.12, "O3": -1.22, "O4": -1.22}, "mean_basin_volumes_Å3": {"N": 12.1, "H": 6.4, "Re": 13.9, "C": 10.0, "O": 18.4, "Cl": 33.4}}, "ground_state": {"method": "r²SCAN+rVV10", "program": "our DFT code", "energy_above_hull_meV_per_atom": 229, "magnetic_order": "none"}, "notes_on_the_results": {"notes": ["The basins leave out 3% of the cell, where the density is under 0.001 electrons per bohr³."]}, "run_times": {"this_property": ["Our DFT code, r²SCAN+rVV10 single point with Bader charges (66 atoms, 72 k-points): 74 s on 16 vCPUs (Intel Xeon)."]}}